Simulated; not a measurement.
{"series": "The ions of MCp(C2Me2), in the gas", "what_changes": "the central atom, M", "about": "These values are gathered from the members' own records, and the series may have further members that aren't given here. A pair of members is compared in the methods that have both. The methods disagree on it if two put it in opposite orders, each by more than any stated margin, and it's otherwise too close to tell if one is within that margin. Signs are counted likewise. A percentage is null where the mean size is within the margin. Agreement between methods doesn't show that they're right.", "quantities": [{"quantity": "the vertical ionisation energy, in eV", "methods_and_checks": ["Single points in PySCF, in a triple-zeta basis with diffuse functions (quadruple zeta for CCSD(T)), on ωB97X-D3(BJ) structures, with a shared spin–orbit shift and, unless the value is vertical, zero-point energy. A member may never have been made. The check that follows covers only the members that are marked as within it. On 24 measured vertical ionisation energies of transition metals' compounds (d⁰ and d¹⁰ halides and oxides, metallocenes and two carbonyls), ωB97M-V is off by a mean of 0.22 eV (2.3%), which passes the limit of 5% that was set beforehand, as do its trends."], "members": [{"member": "CoCp(C2Me2)", "note": "The methods disagree on the spin of CoCp(C2Me2): the singlet is lower in r²SCAN-D4 and B2GP-PLYP-D3(BJ), by up to 0.30 eV. The relaxed CoCp(C2Me2) is taken as the triplet in every method. In ωB97M-V, CoCp(C2Me2)⁺ at the neutral's structure is a mixture of spins (⟨S²⟩ is 1.08, against 0.75 for a pure doublet), and no energy is corrected for that. Its own record has more doubts.", "ωB97M-V": 7.24, "PBE0-D3(BJ)": 7.14, "r²SCAN-D4": 6.89, "B2GP-PLYP-D3(BJ)": 7.09}, {"member": "RhCp(C2Me2)", "ωB97M-V": 7.69, "PBE0-D3(BJ)": 7.49, "r²SCAN-D4": 7.41, "B2GP-PLYP-D3(BJ)": 7.68}, {"member": "IrCp(C2Me2)", "ωB97M-V": 7.54, "PBE0-D3(BJ)": 7.49, "r²SCAN-D4": 7.4, "B2GP-PLYP-D3(BJ)": 7.68}, {"member": "CuCp(C2Me2)", "ωB97M-V": 7.03, "PBE0-D3(BJ)": 6.9, "r²SCAN-D4": 6.77, "B2GP-PLYP-D3(BJ)": 7.04}], "agreement": {"margin": 0.05, "all methods": {"on_each_member's_sign": {"agree": 4, "disagree": 0}, "on_each_pair's_order": {"agree": 4, "disagree": 0, "too_close_to_tell": 2}}, "PBE0-D3(BJ) against ωB97M-V": {"on_each_member's_sign": {"agree": 4, "disagree": 0}, "on_each_pair's_order": {"agree": 5, "disagree": 0, "too_close_to_tell": 1}, "mean_difference": -0.12, "mean_absolute_difference_as_percent_of_the_mean_size": 1.6, "mean_absolute_difference_in_changes_between_members_as_percent_of_their_mean_size": 21.1}, "r²SCAN-D4 against ωB97M-V": {"on_each_member's_sign": {"agree": 4, "disagree": 0}, "on_each_pair's_order": {"agree": 5, "disagree": 0, "too_close_to_tell": 1}, "mean_difference": -0.258, "mean_absolute_difference_as_percent_of_the_mean_size": 3.5, "mean_absolute_difference_in_changes_between_members_as_percent_of_their_mean_size": 28.5}, "B2GP-PLYP-D3(BJ) against ωB97M-V": {"on_each_member's_sign": {"agree": 4, "disagree": 0}, "on_each_pair's_order": {"agree": 4, "disagree": 0, "too_close_to_tell": 2}, "mean_difference": -0.0025, "mean_absolute_difference_as_percent_of_the_mean_size": 1.1, "mean_absolute_difference_in_changes_between_members_as_percent_of_their_mean_size": 39.0}}}, {"quantity": "the adiabatic ionisation energy, in eV", "methods_and_checks": ["Single points in PySCF, in a triple-zeta basis with diffuse functions (quadruple zeta for CCSD(T)), on ωB97X-D3(BJ) structures, with a shared spin–orbit shift and, unless the value is vertical, zero-point energy. A member may never have been made. Each ion has the lowest form that any start reached. Other isomers weren't searched for, and may lie lower. The check that follows covers only the members that are marked as within it. On 23 measured adiabatic ionisation energies of transition metals' compounds (small oxides, carbonyls, Cp compounds and three monofluorides), ωB97M-V is off by a mean of 0.22 eV (2.9%), which passes the limit of 5% that was set beforehand, as do its trends."], "members": [{"member": "CoCp(C2Me2)", "note": "The methods disagree on the spin of CoCp(C2Me2): the singlet is lower in r²SCAN-D4 and B2GP-PLYP-D3(BJ), by up to 0.30 eV. The relaxed CoCp(C2Me2) is taken as the triplet in every method. In the reference determinant of B2GP-PLYP-D3(BJ), CoCp(C2Me2) is a mixture of spins (⟨S²⟩ is 2.43, against 2.00 for a pure triplet), which makes B2GP-PLYP-D3(BJ) less sure. Its own record has more doubts.", "ωB97M-V": 6.52, "PBE0-D3(BJ)": 6.52, "r²SCAN-D4": 6.75, "B2GP-PLYP-D3(BJ)": 6.49}, {"member": "RhCp(C2Me2)", "ωB97M-V": 6.92, "PBE0-D3(BJ)": 6.86, "r²SCAN-D4": 6.84, "B2GP-PLYP-D3(BJ)": 7.0}, {"member": "IrCp(C2Me2)", "ωB97M-V": 7.18, "PBE0-D3(BJ)": 7.09, "r²SCAN-D4": 7.01, "B2GP-PLYP-D3(BJ)": 7.16}, {"member": "CuCp(C2Me2)", "ωB97M-V": 6.9, "PBE0-D3(BJ)": 6.82, "r²SCAN-D4": 6.73, "B2GP-PLYP-D3(BJ)": 6.99}], "agreement": {"margin": 0.05, "all methods": {"on_each_member's_sign": {"agree": 4, "disagree": 0}, "on_each_pair's_order": {"agree": 4, "disagree": 0, "too_close_to_tell": 2}}, "PBE0-D3(BJ) against ωB97M-V": {"on_each_member's_sign": {"agree": 4, "disagree": 0}, "on_each_pair's_order": {"agree": 5, "disagree": 0, "too_close_to_tell": 1}, "mean_difference": -0.0575, "mean_absolute_difference_as_percent_of_the_mean_size": 0.8, "mean_absolute_difference_in_changes_between_members_as_percent_of_their_mean_size": 14.5}, "r²SCAN-D4 against ωB97M-V": {"on_each_member's_sign": {"agree": 4, "disagree": 0}, "on_each_pair's_order": {"agree": 4, "disagree": 0, "too_close_to_tell": 2}, "mean_difference": -0.0475, "mean_absolute_difference_as_percent_of_the_mean_size": 2.4, "mean_absolute_difference_in_changes_between_members_as_percent_of_their_mean_size": 64.5}, "B2GP-PLYP-D3(BJ) against ωB97M-V": {"on_each_member's_sign": {"agree": 4, "disagree": 0}, "on_each_pair's_order": {"agree": 5, "disagree": 0, "too_close_to_tell": 1}, "mean_difference": 0.03, "mean_absolute_difference_as_percent_of_the_mean_size": 0.8, "mean_absolute_difference_in_changes_between_members_as_percent_of_their_mean_size": 23.0}}}, {"quantity": "the adiabatic electron affinity, in eV", "methods_and_checks": ["Single points in PySCF, in a triple-zeta basis with diffuse functions (quadruple zeta for CCSD(T)), on ωB97X-D3(BJ) structures, with a shared spin–orbit shift and, unless the value is vertical, zero-point energy. A member may never have been made. Each ion has the lowest form that any start reached. Other isomers weren't searched for, and may lie lower. The check that follows covers only the members that are marked as within it. On 36 measured adiabatic electron affinities of transition metals' compounds (mostly oxides and carbonyls, with only two halides), ωB97M-V is off by a mean of 0.20 eV (9.8%), which passes the limit of 12% that was set beforehand, as do its trends."], "members": [{"member": "CoCp(C2Me2)", "note": "The methods disagree on the spin of CoCp(C2Me2): the singlet is lower in r²SCAN-D4 and B2GP-PLYP-D3(BJ), by up to 0.30 eV. The relaxed CoCp(C2Me2) is taken as the triplet in every method. In the reference determinant of B2GP-PLYP-D3(BJ), CoCp(C2Me2) is a mixture of spins (⟨S²⟩ is 2.43, against 2.00 for a pure triplet), which makes B2GP-PLYP-D3(BJ) less sure. Its own record has more doubts.", "ωB97M-V": 0.62, "PBE0-D3(BJ)": 0.6, "r²SCAN-D4": 0.88, "B2GP-PLYP-D3(BJ)": 1.29}, {"member": "RhCp(C2Me2)", "ωB97M-V": 0.7, "PBE0-D3(BJ)": 0.6, "r²SCAN-D4": 0.6, "B2GP-PLYP-D3(BJ)": 0.47}, {"member": "IrCp(C2Me2)", "ωB97M-V": 0.01, "PBE0-D3(BJ)": -0.06, "r²SCAN-D4": -0.01, "B2GP-PLYP-D3(BJ)": -0.06}, {"member": "CuCp(C2Me2)", "note": "In ωB97M-V the anion lies above the neutral and a free electron, so it's at best metastable.", "ωB97M-V": -0.06, "PBE0-D3(BJ)": 0.06, "r²SCAN-D4": 0.07, "B2GP-PLYP-D3(BJ)": -0.12}], "agreement": {"margin": 0.05, "all methods": {"on_each_member's_sign": {"agree": 2, "disagree": 1, "too_close_to_tell": 1}, "on_each_pair's_order": {"agree": 4, "disagree": 2}}, "PBE0-D3(BJ) against ωB97M-V": {"on_each_member's_sign": {"agree": 2, "disagree": 1, "too_close_to_tell": 1}, "on_each_pair's_order": {"agree": 4, "disagree": 1, "too_close_to_tell": 1}, "mean_difference": -0.0175, "mean_absolute_difference_as_percent_of_the_mean_size": 22.3, "mean_absolute_difference_in_changes_between_members_as_percent_of_their_mean_size": 24.6}, "r²SCAN-D4 against ωB97M-V": {"on_each_member's_sign": {"agree": 2, "disagree": 1, "too_close_to_tell": 1}, "on_each_pair's_order": {"agree": 4, "disagree": 2}, "mean_difference": 0.0675, "mean_absolute_difference_as_percent_of_the_mean_size": 36.7, "mean_absolute_difference_in_changes_between_members_as_percent_of_their_mean_size": 42.6}, "B2GP-PLYP-D3(BJ) against ωB97M-V": {"on_each_member's_sign": {"agree": 3, "disagree": 0, "too_close_to_tell": 1}, "on_each_pair's_order": {"agree": 5, "disagree": 1}, "mean_difference": 0.0775, "mean_absolute_difference_as_percent_of_the_mean_size": 74.1, "mean_absolute_difference_in_changes_between_members_as_percent_of_their_mean_size": 93.8}}}, {"quantity": "the peak of the total cross section for ionisation by electrons, in Å²", "methods_and_checks": ["The binary-encounter-Bethe (BEB) model, on PySCF's Hartree–Fock orbitals with its threshold moved to DFT's ionisation energy, or on G₀W₀'s levels from ωB97X-D3(BJ). Both have core potentials beyond Ne. On 1 measured peak cross section of a transition metal's compound, BEB on Hartree–Fock's levels is off by 0.30 Å² (2.0%), but that is too few to judge."], "members": [{"member": "CoCp(C2Me2)", "note": "The methods disagree on the spin of CoCp(C2Me2): the singlet is lower in r²SCAN-D4 and B2GP-PLYP-D3(BJ), by up to 0.30 eV. The relaxed CoCp(C2Me2) is taken as the triplet in every method. In the reference determinant of B2GP-PLYP-D3(BJ), CoCp(C2Me2) is a mixture of spins (⟨S²⟩ is 2.43, against 2.00 for a pure triplet), which makes B2GP-PLYP-D3(BJ) less sure.", "BEB on Hartree–Fock's levels": 23.1, "BEB on G₀W₀'s levels": 26.8}, {"member": "RhCp(C2Me2)", "BEB on Hartree–Fock's levels": 26.3, "BEB on G₀W₀'s levels": 30.8}, {"member": "IrCp(C2Me2)", "BEB on Hartree–Fock's levels": 27.1, "BEB on G₀W₀'s levels": 31.5}, {"member": "CuCp(C2Me2)", "BEB on Hartree–Fock's levels": 22.1, "BEB on G₀W₀'s levels": 26.1}], "agreement": {"BEB on G₀W₀'s levels against BEB on Hartree–Fock's levels": {"on_each_member's_sign": {"agree": 4, "disagree": 0}, "on_each_pair's_order": {"agree": 6, "disagree": 0}, "mean_difference": 4.15, "mean_absolute_difference_as_percent_of_the_mean_size": 16.8, "mean_absolute_difference_in_changes_between_members_as_percent_of_their_mean_size": 15.4}}}, {"quantity": "the mean static electronic polarisability, in Å³", "methods_and_checks": ["ωB97M-V without its VV10 term, in PySCF, with all electrons in x2c-TZVPPall and diffuse functions. The polarisability is the electronic part alone, from the dipole in small static fields. The check that follows covers only the members that are marked as within it. On 16 measured polarisabilities (of hydrides, halides, three metallocenes and OsO4), ωB97M-V is off by a mean of 0.31 Å³ (3.6%), which passes the limit of 6% that was set beforehand, as do its trends."], "members": [{"member": "CoCp(C2Me2)", "note": "The methods disagree on the spin of CoCp(C2Me2): the singlet is lower in r²SCAN-D4 and B2GP-PLYP-D3(BJ), by up to 0.30 eV. The relaxed CoCp(C2Me2) is taken as the triplet in every method. In the reference determinant of B2GP-PLYP-D3(BJ), CoCp(C2Me2) is a mixture of spins (⟨S²⟩ is 2.43, against 2.00 for a pure triplet), which makes B2GP-PLYP-D3(BJ) less sure.", "ωB97M-V": 19.5}, {"member": "RhCp(C2Me2)", "ωB97M-V": 20.7}, {"member": "IrCp(C2Me2)", "ωB97M-V": 20.5}, {"member": "CuCp(C2Me2)", "ωB97M-V": 18.9}]}]}